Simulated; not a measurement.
{"formula": "Ag2AuPS4", "space_group": "Fmm2", "property": "electronic permittivity and Born charges", "method": {"name": "HSE06 perturbation theory, with the ions held, on the structure from r²SCAN", "program": "dft", "known_error": "In our tests of HSE06 on 19 crystals without moments, the electronic permittivity was typically 2% from the measured one, and at worst 35% too low."}, "notes": ["The indices and the reflectance, at normal incidence, hold well below the gap and above the vibrations, and the polarisability is by Clausius and Mossotti's relation. A single permittivity is a mean over directions, and the single index and the reflectance follow from the mean electronic permittivity. The principal indices are listed lowest first, and the birefringence is their spread.", "Tensors have x along a and y in the plane of a and b, and a Born tensor is that of the atom at its site's listed position, with a row for each direction of the field. An element's sites are numbered in the structure's order.", "The structure's stability wasn't tested in HSE06.", "The values leave out spin–orbit coupling.", "The remaining notes are on the crystal's structure and ground state.", "r²SCAN puts Cu's and Ag's filled d levels too high, so such a compound's gap is typically 0.6 to 1.1 eV too narrow, and can close."], "caution": "Some of these results are doubtful; see the notes after them.", "values": {"electronic_permittivity": 6.14, "refractive_index": 2.48, "principal_refractive_indices": [2.408, 2.409, 2.612], "birefringence": 0.204, "reflectance_below_the_gap": 0.181, "electronic_polarisability_Å3_per_formula_unit": 26.9, "electronic_permittivity_tensor": [[6.82, 0, 0], [0, 5.8, 0], [0, 0, 5.8]], "born_charges_e": [{"site": "Ag", "mean": 1.16, "tensor": [[1.09, 0.22, 0], [0.14, 1.12, 0], [0, 0, 1.27]]}, {"site": "Au", "mean": 0.66, "tensor": [[0.7, 0, 0], [0, 0.94, 0], [0, 0, 0.35]]}, {"site": "P", "mean": 3.21, "tensor": [[2.81, 0, 0], [0, 3.6, 0], [0, 0, 3.22]]}, {"site": "S1", "mean": -1.67, "tensor": [[-0.99, 0, 0], [0, -2.45, -0.71], [0, -1.09, -1.59]]}, {"site": "S2", "mean": -1.42, "tensor": [[-1.85, 0, 1.12], [0, -0.94, 0], [0.66, 0, -1.47]]}]}, "structure": {"cell": {"a": 7.624, "b": 8.715, "c": 10.742}, "sites": [["Ag", "8b", 0.25, 0.25, 0], ["Au", "4a", 0, 0, 0.1752], ["P", "4a", 0, 0, 0.7515], ["S", "8c", 0, 0.2011, 0.8431], ["S", "8d", 0.2063, 0, 0.6175]], "relaxed_in": "r²SCAN", "starting_structure": "a calculated one from the Alexandria database"}, "ground_state": {"method": "r²SCAN", "program": "dft", "energy_above_hull_meV_per_atom": 59, "magnetic_order": "none"}, "notes_on_the_results": {"notes": ["Where the gap without exact exchange is narrow or closed, as it is here, HSE06's electronic permittivity can be far off."]}, "run_times": {"this_property": ["HSE06 single point (8 atoms, 3×3×3 k-mesh): 12 s on 16 vCPUs (Intel Xeon).", "HSE06 DFPT permittivity and Born charges with their ground state (8 atoms, 3×3×3 k-mesh, 6×6×6 k-mesh for the field's response in a reduced basis, 8×8×8 k-mesh for the sum of the electric susceptibility, 2×2×2 k-mesh for the exact exchange in that response): 23 min on 16 vCPUs (Intel Xeon).", "Together these used 6.1 vCPU-hours."]}}